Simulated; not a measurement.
{"formula": "CdSb", "space_group": "Pbca", "property": "the electronic and static permittivities, Born charges and optical vibrations at Γ", "method": {"name": "the dielectric response, starting from the crystal as relaxed in r²SCANh", "program": "our DFT code", "as_run": ["Our DFT code calculated the response to a field and the vibrations at Γ by perturbation theory in r²SCANh, for the relaxed crystal. The force constants come from a coarser k-mesh than usual, and are corrected by the change that r²SCAN shows between the two."], "in_general": "Perturbation theory gives the electronic permittivity and, except in most magnets, the Born charges. Where it can't take the ground state's functional, another stands in. Harmonic vibrations give the ions' part. Against measurements, r²SCAN's electronic permittivity was typically 5% off (HSE06's 2%), at worst 31% high or 66% low, and the top frequency 3%. Across 120 crystals, r²SCAN's static permittivity was typically 4% off below 20, and 21% above. Our DFT code gives the electrons' response and force constants. A repeat uses VASP. Our own scripts take slopes where runs give only forces or Berry phases, impose symmetry and sum rules, find the modes, and apply Gonze and Lee's formulas."}, "notes": ["Our DFT code calculated the response to a field and the vibrations at Γ by perturbation theory in r²SCANh, for the relaxed crystal. The force constants come from a coarser k-mesh than usual, and are corrected by the change that r²SCAN shows between the two."], "caution": "Some of these results are doubtful; see the notes after them.", "structure": {"cell": {"a": 6.527, "b": 8.314, "c": 8.617}, "sites": [["Cd", "8c", 0.0461, 0.121, 0.1336], ["Sb", "8c", 0.1389, 0.5734, 0.8973]], "relaxed_in": "r²SCANh", "starting_structure": "a measured one from the Crystallography Open Database"}, "values": {"electronic_permittivity": null, "static_permittivity": null, "refractive_index": null, "birefringence": null, "lowest_optical_vibration_at_Γ_in_cm⁻¹": null, "highest_vibration_at_Γ_without_the_longitudinal_shift_in_cm⁻¹": null, "highest_vibration_at_Γ_with_the_longitudinal_shift_in_cm⁻¹": null}, "notes_on_the_results": {"notes": ["This tool's values are printed only as calculated, and are too unsure to count as results. The response to a field didn't converge with the k-points of our usual mesh, and no finer one was run.", "Electronic permittivity ε∞, with the ions held: 15.78 along a, 14.09 along b and 14.44 along c, with a mean of 14.77. Well below the gap and above the vibrations, the mean gives a refractive index of 3.844, and the birefringence is 0.219.", "Born charges in e, as means over directions: Cd +2.36 (principal values +1.71, +2.61 and +2.75), Sb −2.36 (principal values −3.12, −2.79 and −1.16).", "Static permittivity, with the ions free and the cell held: 24.3 along a, 23.9 along b and 22.3 along c, with a mean of 23.5. Of the 8.74 that the ions add to the mean, 2.11 comes from the vibration at 30 cm⁻¹ (kinetic energy 84% Cd and 16% Sb), 1.19 from that at 55 cm⁻¹ (70% Sb and 30% Cd) and 0.93 from that at 158 cm⁻¹ (52% Cd and 48% Sb). The polar vibrations' mean frequency, weighted by what each adds and taken over inverse squares, is 50 cm⁻¹.", "Optical vibrations at Γ, without the longitudinal shift, run from 30 to 177 cm⁻¹, and number 45. The lowest one's kinetic energy is 84% Cd and 16% Sb, and the highest one's 92% Sb. With the field that a long polar wave brings, the polar vibrations reach 174 cm⁻¹ at most, so the highest frequency is still the 177 of one that isn't polar."], "on_the_method": {"caveats": ["This tool's values are printed only as calculated, and are too unsure to count as results."]}}, "run_times": {"this_calculation": ["Our DFT code, r²SCANh DFPT Γ-point phonons with their ground state (16 atoms, 12 k-points): 14 min on 32 vCPUs (Intel Xeon).", "Our DFT code, r²SCAN DFPT Γ-point phonons with their ground state, 2 runs (16 atoms): 2.4 min (12 k-points) and 9.6 min (96 k-points) on 16 vCPUs.", "Our DFT code, r²SCANh DFPT permittivity and Born charges with their ground state (16 atoms, 16 k-points): 8.5 min on 32 vCPUs (AMD EPYC).", "Together these used 15 vCPU-hours."]}}